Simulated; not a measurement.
{"formula": "Ag2ZnSnTe3S", "space_group": "Cm", "property": "effective masses", "method": {"name": "HSE06 with spin–orbit coupling and without phonons, as the bare bands' conductivity masses, averaged over each edge's carriers at 300 K", "program": "dft"}, "notes": ["Coordinates of k are in the reciprocal axes of the conventional cell.", "The remaining notes are on the crystal's structure and ground state.", "r²SCAN+rVV10 puts Cu's and Ag's filled d levels too high, so such a compound's gap is typically 0.6 to 1.1 eV too narrow, and can close."], "caution": "Some of these results are doubtful; see the notes after them.", "structure": {"cell": {"a": 8.418, "b": 8.656, "c": 7.628, "beta": 123.26}, "sites": [["Ag", "4b", 0, 0.2216, 0], ["Zn", "2a", 0.4659, 0, 0.4602], ["Sn", "2a", 0.9992, 0, 0.4731], ["Te", "2a", 0.6027, 0, 0.2151], ["Te", "4b", 0.1098, 0.262, 0.721], ["S", "2a", 0.1317, 0, 0.2521]], "relaxed_in": "r²SCAN+rVV10", "starting_structure": "a calculated one from the Open Quantum Materials Database"}, "values": {"electron_mass_mₑ": 0.12, "electron_mass_in_the_lightest_direction_mₑ": 0.1, "electron_mass_in_the_heaviest_direction_mₑ": 0.16, "electron_density_of_states_mass_mₑ": 0.11, "effective_density_of_conduction_states_at_300_K_per_cm3": 9.5e+17, "hole_mass_mₑ": 0.35, "hole_mass_in_the_lightest_direction_mₑ": 0.15, "hole_mass_in_the_heaviest_direction_mₑ": 2.5, "hole_density_of_states_mass_mₑ": 0.39, "effective_density_of_valence_states_at_300_K_per_cm3": 6e+18}, "ground_state": {"method": "r²SCAN+rVV10", "program": "dft", "energy_above_hull_meV_per_atom": 100, "magnetic_order": "none"}, "notes_on_the_results": {"notes": ["Electrons at 300 K, from the DFT code's levels in HSE06, with spin–orbit coupling. The sums are on a k-mesh of 60,928 points, calculated only where there are carriers. HSE06's levels were found at 427 distinct points, and give a gap of 0.37 eV. The electrons lie in one valley at Γ. Another minimum is 0.15 eV further from the gap, in one valley at the zone-boundary point k = (1, 0, −0.5).", "Over all their valleys, the conductivity mass is 0.10 mₑ at 4° from [10−1], 0.12 along b and 0.16 at 3° from [101], with a harmonic mean of 0.12. The density-of-states mass is 0.11 mₑ, and so the complexity factor is 0.9, which is that mass over the conductivity mass's harmonic mean in all three directions, both unrounded, to the power 3/2. Among the calculated states within 0.1 eV of the edge and the valleys within 0.2 eV, the next band lies at least 1.57 eV higher at the same wavevector.", "HSE06 can misplace one valley against another by 0.1 eV. The assured values, the least that such an error leaves, are 0.11 mₑ for the density-of-states mass and 0.9 for the complexity factor, with no valley beyond 0.2 eV moved towards the edge. Within such an error, in any valley, the conductivity mass is about 0.12 to 0.16 mₑ as the harmonic mean, 0.10 to 0.13 in the lightest direction and 0.16 to 0.21 in the heaviest.", "By our limits, HSE06 was made self-consistent on a thinned k-mesh here. In our tests such a mesh left light masses up to 7% off where the direct gap was under 0.8 eV.", "The least direct gap is only 0.38 eV. Light masses often go nearly as that gap, and then share HSE06's error in it. Their mean at 300 K can be well above the mass at the edge itself.", "Holes at 300 K, from the DFT code's levels in HSE06, with spin–orbit coupling. The sums are on a k-mesh of 44,352 points, calculated only where there are carriers. HSE06's levels were found at 1,715 distinct points, and give a gap of 0.37 eV. The holes lie in one valley at Γ. Another maximum is 0.17 eV further from the gap, in one valley at the zone-boundary point k = (1, 0, −0.5).", "Over all their valleys, the conductivity mass is 0.15 mₑ at 6° from a, 0.61 at 6° from the normal to the ab plane and 2.49 along b, with a harmonic mean of 0.35. The density-of-states mass is 0.39 mₑ, and so the complexity factor is 1.2, which is that mass over the conductivity mass's harmonic mean in all three directions, both unrounded, to the power 3/2. Among the calculated states within 0.1 eV of the edge and the valleys within 0.2 eV, the next band lies at least 0.22 eV lower at the same wavevector. At the centre of the edge's valley, the two are 0.31 eV apart.", "HSE06 can misplace one valley against another by 0.1 eV. The assured values, the least that such an error leaves, are 0.39 mₑ for the density-of-states mass and 1.2 for the complexity factor, with no valley beyond 0.2 eV moved towards the edge. Within such an error, in any valley, the conductivity mass is about 0.34 to 0.37 mₑ as the harmonic mean, 0.15 to 0.16 in the lightest direction and 2.14 to 2.51 in the heaviest.", "The first two levels, usually one band's two spins, part away from the valley's centre, which puts the edge itself off that centre and 0.02 eV nearer the gap. The distance to the next band is taken from their mean.", "These values aren't quite converged: between two k-meshes the masses differ by up to 7%, and the complexity factors by up to 3%."], "on_the_method": {"known_error": "We have no test on so narrow a gap, and in our tests on 15 crystals without moments and with gaps over 1 eV, HSE06's electron masses were typically 10% from the measured ones, while holes' are less sure."}}, "run_times": {"this_property": ["HSE06 single point with band energies, 2 runs (8 atoms, 75 k-points): 47 s (bands at 5 k-points) and 48 s (bands at 4 k-points) on 16 vCPUs (AMD EPYC).", "HSE06 single point (8 atoms, 75 k-points): 84 s on 16 vCPUs (AMD EPYC).", "r²SCAN single point with band energies, 2 runs (8 atoms, 32 k-points, bands at 89 k-points): 38 to 44 s each on 4 vCPUs (AMD EPYC).", "r²SCAN+SOC single point with band energies, 4 runs (8 atoms, 32 k-points): from 42 s to 61 s (both of those: bands at 44 k-points) on 16 vCPUs (AMD EPYC), summing to 3.3 min.", "HSE06+SOC single point with band energies, 198 runs (8 atoms, 32 k-points): from 3.4 min (bands at 1 k-point) to 18 min (bands at 11 k-points) on 16 vCPUs, summing to 24 h.", "Together these used 385 vCPU-hours."]}}